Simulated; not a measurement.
{"material": "amorphous Hf₅₀Ba₂₄Si₁₈La₈ oxynitride with 42% N", "nominal_atomic_percent": {"Ba": 9.91, "Hf": 20.65, "La": 3.3, "N": 24.66, "O": 34.05, "Si": 7.43}, "how_its_cells_were_made": "The learned potential PET-MAD-S 1.6 cooled 6 melts of about 100 atoms (starting temperature 4300 to 4500 K) at 95 to 99 K/ps, with its pressure corrected to DFT's, to 45% of their starting temperature, and then to 300 K in a few ps. VASP, in r²SCAN+rVV10 without spin, then relaxed each glass's atoms and volume at 0 K. Springs kept the hot anions from pairing. So fast a quench leaves more disorder than a real glass has, and the composition may really crystallise or unmix.", "cell": "Number 3 of 6. One cell's values scatter about the glass's.", "atoms_in_the_cell": {"Ba": 10, "Hf": 21, "La": 3, "N": 25, "O": 33, "Si": 7}, "structure": {"method": "A learned potential's quench, last relaxed in r²SCAN+rVV10 by our DFT code.", "cubic_cell_side_angstrom": 11.495, "positions_angstrom": {"Ba": [[0.94, 1.43, 4.71], [7.71, 11.24, 10.09], [10.26, 6.85, 9.23], [7.69, 11.27, 5.29], [7.23, 8.07, 6.9], [5.15, 3.22, 10.63], [3.0, 2.54, 7.61], [7.45, 3.3, 7.2], [3.4, 9.05, 5.0], [1.48, 4.26, 10.57]], "Hf": [[11.16, 9.65, 5.21], [1.15, 10.33, 2.38], [3.35, 9.02, 0.82], [1.24, 0.49, 10.67], [5.62, 7.23, 10.06], [9.17, 9.15, 2.85], [9.05, 6.0, 1.74], [6.94, 5.15, 4.29], [0.68, 4.72, 2.59], [3.69, 4.71, 3.6], [9.48, 3.04, 10.44], [6.23, 7.7, 2.98], [4.84, 11.28, 7.81], [1.26, 6.21, 6.27], [5.0, 2.11, 4.79], [5.42, 10.68, 2.51], [9.84, 6.76, 4.93], [9.45, 3.48, 4.07], [10.64, 1.36, 7.71], [4.55, 5.81, 7.17], [3.21, 1.77, 1.91]], "La": [[10.32, 1.0, 1.65], [6.98, 2.29, 2.1], [2.55, 8.5, 9.03]], "N": [[1.59, 8.4, 1.65], [5.0, 0.66, 9.6], [0.96, 1.19, 8.61], [8.02, 6.95, 3.6], [5.22, 1.34, 6.61], [11.43, 10.77, 0.31], [0.25, 7.7, 5.36], [3.0, 10.54, 11.0], [3.43, 10.32, 2.45], [2.85, 1.77, 11.17], [9.07, 5.08, 11.26], [11.27, 11.12, 6.76], [10.25, 7.81, 1.84], [0.72, 10.14, 9.3], [9.25, 8.83, 5.02], [8.13, 4.32, 2.68], [0.36, 5.8, 0.94], [5.96, 9.34, 4.09], [4.99, 0.8, 0.98], [10.25, 2.79, 6.2], [7.72, 10.12, 1.54], [2.78, 10.61, 7.47], [10.61, 10.53, 3.24], [5.14, 6.11, 3.53], [4.91, 7.5, 8.23]], "O": [[3.24, 1.57, 3.97], [10.6, 5.68, 6.7], [9.63, 9.39, 9.95], [6.78, 3.14, 4.7], [4.79, 3.21, 2.66], [5.45, 8.81, 1.3], [0.21, 8.12, 10.94], [6.64, 8.91, 10.55], [8.83, 1.66, 3.49], [8.67, 5.0, 5.36], [3.17, 6.68, 6.07], [7.55, 3.76, 9.66], [6.57, 10.38, 7.57], [1.41, 10.37, 4.38], [11.13, 3.01, 2.99], [6.16, 5.49, 11.05], [11.24, 2.28, 11.12], [3.82, 7.55, 10.89], [1.35, 0.87, 2.04], [1.8, 5.36, 4.11], [8.51, 1.89, 0.24], [6.02, 0.73, 3.65], [4.17, 4.5, 8.62], [7.49, 7.37, 1.05], [6.29, 5.61, 6.31], [1.07, 4.12, 6.73], [7.6, 6.46, 9.24], [4.08, 3.94, 5.39], [1.32, 6.71, 8.22], [10.44, 5.46, 3.47], [2.4, 3.76, 1.99], [10.67, 3.88, 8.69], [9.1, 1.59, 8.91]], "Si": [[0.26, 7.51, 1.05], [4.06, 0.44, 11.01], [7.64, 5.25, 10.36], [11.11, 9.66, 10.53], [1.16, 11.04, 7.91], [10.95, 4.1, 7.07], [7.04, 8.89, 0.63]]}}, "density": {"method": "The volume that VASP's r²SCAN+rVV10 gave after the learned potential's quench.", "known_error": "It was 4% from the measured density (root mean square) in 45 oxide glasses and dense films.", "g_per_cm3": 7.23}, "thermal_conductivity": {"method": "Calculated by the harmonic theory of Allen and Feldman, in r²SCAN+rVV10 without spin, by our plane-wave PAW DFT code. That relaxed the cell's atoms again at its volume, to 0.003 eV/Å, and found its force constants by perturbation theory, at 500 eV and Γ. They were interpolated to 4×4×4 wavevectors, with the long-ranged forces of the Born charges. A mode's diffusivity sums its couplings to the others by the heat flux, and we gave that sum's delta function a Gaussian's standard deviation of 1.1 meV, which is four spacings of the lower half of the modes. The modes have Bose–Einstein statistics, and the structure is frozen at every temperature. Anharmonicity, the long free paths of sound waves, any electrons' heat and a film's interfaces are left out.", "known_error": "It usually reads low, and it failed its check on films. For about 55 bulk oxide glasses at room temperature, it gave a median 0.8 of the measured value, and 0.65 to 1.1 for eight in ten. About a quarter of those were measured as diffusivities, which we multiplied by our own heat capacities. For 19 oxide and nitride films the median was 0.8 too, but that range was 0.5 to 1.6, and it predicted the changes between one laboratory's films no better than assuming none. In–Zn and In–Ga–Zn oxides read 0.45 to 0.75, and no oxide of Hf or Zr could be checked. Other temperatures are nearly unchecked, and the cold values can be much lower still, as Si₃N₄'s was at 100 K.", "at_300_k_w_per_m_k": 0.57, "along_x_y_and_z_at_300_k_w_per_m_k": [0.604, 0.598, 0.509], "by_temperature_w_per_m_k": {"100 K": 0.326, "150 K": 0.416, "200 K": 0.483, "250 K": 0.534, "300 K": 0.57, "400 K": 0.617, "500 K": 0.643, "600 K": 0.659}}, "dielectric_response": {"method": "Perturbation theory in r²SCAN+rVV10 by our DFT code, on a shifted 2×2×2 mesh, with the ions' part from the harmonic modes at Γ. One soft mode can dominate that part in a cell.", "known_error": "These weren't themselves checked against measurements. In 356 oxide cells both constants were a median 2% above those of a method in VASP, whose static constant erred by about 25% against measured oxides. That one was 1.6 to 1.8 times too high for five of nine films with much La or Zr, and only 0.4 to 0.6 of the four highest measured constants, those of Nb₂O₅, SrTa₂O₆, LaLuO₃ and a bismuth borate.", "electronic_dielectric_constant": 4.67, "static_dielectric_constant": 19.4, "mean_born_charges_e": {"Ba": 2.81, "Hf": 4.37, "La": 4.13, "N": -2.92, "O": -2.45, "Si": 3.07}}, "run_times": ["r²SCAN+rVV10 relaxation, perturbation theory with a field and Allen–Feldman sums in our DFT code (99 atoms): 951 s on 16 vCPUs (AMD EPYC)."]}